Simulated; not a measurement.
{"formula": "HoHSe", "space_group": "P-6m2", "property": "surface energy and band edges", "of": {"face": "(1 0 -1 1)", "terminations": ["half a plane of H, with Ho at 1.68 Å beneath it as cut", "half a plane of H, with Se at 0.42 Å beneath it as cut"]}, "method": {"name": "r²SCAN on a slab", "program": "our DFT code"}, "notes": ["The cut leaves half of one plane on each side, and a face that ends in a whole plane can have very different values.", "The cut breaks 15.5 Ho–Se (2.93 Å) and 7.7 Ho–H (2.20 Å) bonds per nm², for the two new faces together.", "The slab's two sides differ, so its energy and stress are their means, and any pair of numbers is in the order of the terminations.", "The slab is bare and stoichiometric. A learned potential (PET-OMat) chose its cut.", "The remaining notes are on the crystal's structure and ground state.", "Ho is calculated as trivalent, with its 4f electrons held in the core, so their moment and levels are left out. Its PAW file is pslibrary's, regenerated with an added f projector that was set by agreement with VASP.", "The gap in r²SCAN is usually too narrow, but the 4f levels that are left out, above all Pr's and Tb's, can really lie inside a wide gap, and make the real one narrower still."], "caution": "Some of these results are doubtful; see the notes after them.", "structure": {"cell": {"a": 3.803, "c": 3.885}, "sites": [["Ho", "1a", 0, 0, 0], ["H", "1c", "1/3", "2/3", 0], ["Se", "1f", "2/3", "1/3", 0.5]], "relaxed_in": "r²SCAN", "starting_structure": "a calculated one from the Materials Project", "slab": {"atoms": 48, "thickness_A": 20.1, "surface_cell": {"a": 5.44, "b": 7.61, "gamma": 110.5}}}, "values": {"mean_surface_energy_J_per_m2": null, "ionisation_energy_eV": null, "electron_affinity_eV": null}, "ground_state": {"method": "r²SCAN", "program": "our DFT code", "energy_above_hull_meV_per_atom": 0, "magnetic_order_without_4f_moments": "none"}, "notes_on_the_results": {"notes": ["As cut, the slab has an electric field inside, from a polar cut or from charge that passes between its sides, and it wasn't relaxed. Another termination of this face needn't have one. Such a field tilts a slab's levels, and makes its energy depend on its thickness. So its figures are unreliable, and none is given as a value.", "The remaining notes are on the crystal's structure and ground state.", "Learned potentials relaxed some other structures of this formula and put them higher, and DFT didn't calculate them, so one may still be lower."], "on_the_method": {"known_error": "None applies, since it gives no value."}}, "run_times": {"this_property": ["The learned potential PET-OMat, first guess at the structure, which DFT may not use (3 atoms): 10 s on 4 vCPUs (Intel Xeon).", "The learned potential PET-OMat, screening and relaxations of candidate slabs, 4 runs (at most 128 atoms): from 31 s (1 face) to 2.1 min (12 faces) on 16 vCPUs, summing to 3.8 min.", "Our DFT code, r²SCAN relaxation in a fixed cell, 6 runs (cell with vacuum, 4 steps): from 14 s (36 atoms, 15 k-points) to 1.7 min (84 atoms, 6 k-points) on 16 vCPUs, summing to 4.2 min.", "Our DFT code, r²SCAN single point, 12 runs: from 7 s (3 atoms, 288 k-points) to 74 s (60 atoms, 3 k-points, cell with vacuum) on 4 vCPUs (Intel Xeon), summing to 6.0 min.", "Our DFT code, r²SCAN single point, 8 runs: from 14 s (36 atoms, 24 k-points, cell with vacuum) to 2.4 min (48 atoms, 80 k-points, cell with vacuum) on 16 vCPUs, summing to 7.0 min.", "Our DFT code, r²SCAN single point with band energies, 3 runs (cell with vacuum): from 31 s (36 atoms, 24 k-points, bands at 26 k-points) to 5.1 min (84 atoms, 8 k-points, bands at 18 k-points) on 16 vCPUs, summing to 6.7 min.", "Our DFT code, r²SCAN single point with band energies (3 atoms, 6×6×6 k-mesh, bands at 1 k-point): 5 s on 4 vCPUs (Intel Xeon).", "Our DFT code, HSE06 single point with band energies (3 atoms, 6×6×6 k-mesh, bands at 1 k-point): 20 s on 16 vCPUs (AMD EPYC).", "Our DFT code, HSE06 single point, 3 runs (cell with vacuum): from 4.3 min (24 atoms, 8 k-points) to 39 min (60 atoms, 3 k-points) on 16 vCPUs, summing to 51 min.", "Together these used 20 vCPU-hours.", "These runs were for 5 cuts of its faces together."]}}